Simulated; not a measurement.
{"formula": "LaZn2", "space_group": "P6_3/mmc", "property": "plasma frequency and Fermi velocity", "method": {"name": "r²SCAN", "program": "The DFT code and BoltzTraP2 26.3.1", "known_error": "In our tests on 28 metals, its plasma frequencies missed the measured ones by 13% in the median and were mostly too high, most of all in the magnets Fe and FeSn, at 1.7 and 2.6 times the measured."}, "notes": ["BoltzTraP2 interpolated the bands from 448 irreducible k-points. The sums over the Fermi surface are at 300 K, without spin–orbit coupling. The plasma frequency is Drude's, unscreened. All electrons are taken to have one mean free path λ, which isn't calculated. Correlations that make electrons heavier are left out."], "caution": "The crystal's structure or ground state is in some doubt; see the notes after the results.", "structure": {"cell": {"a": 5.769, "c": 8.674}, "sites": [["La", "4f", "1/3", "2/3", 0.0524], ["Zn", "2a", 0, 0, 0], ["Zn", "6h", 0.8414, 0.6828, 0.25]], "relaxed_in": "r²SCAN", "starting_structure": "a calculated one from the Alexandria database"}, "values": {"plasma_frequency_eV": 3.59, "rms_fermi_velocity_1e5_m_per_s": 4.74, "resistivity_times_mean_free_path_1e-16_ohm_m2": 19.9, "lowest_plasma_frequency_eV": 3.03, "highest_plasma_frequency_eV": 3.84, "resistivity_times_mean_free_path_along_best_axis_1e-16_ohm_m2": 18.6, "resistivity_times_mean_free_path_along_worst_axis_1e-16_ohm_m2": 23.1}, "ground_state": {"method": "r²SCAN", "program": "dft", "energy_above_hull_meV_per_atom": 50, "magnetic_order": "none"}, "notes_on_the_results": {"notes": ["The plasma frequency is 3.84 eV in the ab plane and 3.03 along c, with a root mean square of 3.59. On their own k-mesh, these sums have 0.46 states per eV and atom at the Fermi level.", "The resistivity times λ is 18.6 × 10⁻¹⁶ Ω m² in the ab plane and 23.1 along c, with a harmonic mean of 19.9.", "The remaining notes are on the crystal's structure and ground state.", "The crystal lies 50 meV per atom above another structure of this formula, one from the Materials Project in space group Imma."]}, "run_times": {"this_property": ["r²SCAN single point with band energies (12 atoms, 245 k-points, bands at 40 k-points): 34 s on 4 vCPUs (Intel Xeon).", "r²SCAN single point with band energies, 6 runs (12 atoms, 245 k-points): from 7 s (bands at 180 k-points) to 32 s (bands at 320 k-points) on 16 vCPUs, summing to 2.2 min.", "BoltzTraP2, band interpolation and Boltzmann transport, 4 runs (12 atoms, 8 bands): from 4 s (180 irreducible k-points) to 8 s (448 irreducible k-points) on 4 vCPUs (AMD EPYC), summing to 23 s.", "Together these used 38 vCPU-minutes."]}}